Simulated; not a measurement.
{"formula": "ScHf3Fe8", "space_group": "R3m", "property": "relaxed structure and formation energy", "method": {"name": "r²SCAN", "program": "dft", "known_error": "On magnetic metals in our tests, it missed measured formation enthalpies by 0.08 eV per atom and volumes by 2% on average. Its competing phases and elements may have used any of our builds. Put on one zero, their energies agreed within 0.13 meV per atom in nine of ten, but about one magnetic run in fifty ended in another state."}, "notes": ["A learned potential took the relaxation's first steps, and DFT finished it. No distortion of lower symmetry was looked for, except any that an order of spins or orbitals brings, so the crystal may be unstable against one.", "The values with spin–orbit coupling rest on a further run, with no atom moved and the spins started along c. All the others leave it out.", "The hull is built from a list of measured and predicted phases of these elements, in the same method. Most of those were relaxed by a learned potential and then loosely by DFT, which in a few left the potential's cell as it was.", "In our tests the cohesive energies of 22 transition metals missed by 0.4 eV per atom on average, and a compound carries its elements' errors in proportion.", "The states at the Fermi level are averaged over about 0.1 eV.", "A label such as Hf1 counts that element's sites, in the structure's order.", "The formation energy is relative to hcp Sc (ferromagnetic in r²SCAN, unlike the real metal; the moments lower that metal by about 40 meV per Sc atom), hcp Hf and ferromagnetic bcc Fe.", "Our list of phases has no other structure of this formula, so none was compared.", "r²SCAN puts the magnetic metals Cr, Fe and Co too low in energy beside many of their compounds, so one that has been made can seem unstable, most of all where that element is among its competing phases. In our tests, the formation energies of CoSb, Co₂P, Zr₂Co, HfCo₂, FeGe, FeSi and Cr₃Si lay about 0.1 to 0.2 eV per atom above measured ones, but those of Pt's alloys with Cr or Fe (CrPt₃, FePt, FePt₃ and Fe₃Pt) lay about as far below.", "r²SCAN can give a metal moments that are too large, or that the real one lacks, and can choose the wrong order."], "structure": {"cell": {"a": 4.973, "c": 24.357}, "sites": [["Sc", "3a", 0, 0, 0], ["Hf", "3a", 0, 0, 0.1244], ["Hf", "3a", 0, 0, 0.5002], ["Hf", "3a", 0, 0, 0.6258], ["Fe", "3a", 0, 0, 0.3127], ["Fe", "3a", 0, 0, 0.8126], ["Fe", "9b", 0.1663, 0.8337, 0.3963], ["Fe", "9b", 0.1669, 0.8331, 0.8957]], "relaxed_in": "r²SCAN", "before_relaxation": {"source": "a calculated one from the Alexandria database", "space_group": "R3m", "cell": {"a": 4.936, "c": 24.201}, "sites": [["Sc", "3a", 0, 0, 0], ["Hf", "3a", 0, 0, 0.1245], ["Hf", "3a", 0, 0, 0.5006], ["Hf", "3a", 0, 0, 0.6261], ["Fe", "3a", 0, 0, 0.3129], ["Fe", "3a", 0, 0, 0.8128], ["Fe", "9b", 0.1663, 0.8337, 0.3965], ["Fe", "9b", 0.167, 0.833, 0.8958]]}}, "values": {"formation_energy_eV_per_atom": -0.239, "energy_above_hull_meV_per_atom": 0, "cohesive_energy_eV_per_atom": 5.28, "band_gap_eV": 0.0, "states_at_fermi_level_per_eV_per_atom": 0.5, "unenhanced_sommerfeld_coefficient_mJ_per_K2_per_mol_of_atoms": 1.18, "density_g_per_cm3": 9.81, "volume_Å3_per_atom": 14.49, "magnetic_order": "ferrimagnetic", "kind_of_order_is_decided_in_this_method": true, "net_moment_μB_per_formula_unit": 14.34, "formation_energy_with_spin_orbit_eV_per_atom": -0.243, "band_gap_with_spin_orbit_eV": 0.0, "states_at_fermi_level_with_spin_orbit_per_eV_per_atom": 0.49, "dimensions_of_bonding": 3, "is_polar": true, "nearest_neighbours_Å": {"Fe–Fe": 2.48, "Hf–Fe": 2.9, "Sc–Fe": 2.91}, "neighbours": {"Sc": "12 Fe (3 at 2.91 and 9 at 2.92 Å) and 4 Hf (1 at 3.03 and 3 at 3.04 Å)", "Hf1": "12 Fe (6 at 2.90 and 6 at 2.92 Å), 1 Sc at 3.03 Å and 3 Hf at 3.05 Å", "Hf2": "12 Fe (9 at 2.91 and 3 at 2.92 Å) and 4 Hf (3 at 3.05 and 1 at 3.06 Å)", "Hf3": "12 Fe (6 at 2.91 and 6 at 2.93 Å), 3 Sc at 3.04 Å and 1 Hf at 3.06 Å", "Fe1": "6 Fe at 2.49 Å, 3 Hf at 2.91 Å and 3 Sc at 2.91 Å [icosahedron]", "Fe2": "6 Fe at 2.48 Å and 6 Hf at 2.92 Å [icosahedron]", "Fe3": "6 Fe (3 at 2.48 and 3 at 2.49 Å), 4 Hf (2 at 2.90 and 2 at 2.91 Å) and 2 Sc at 2.92 Å [icosahedron]", "Fe4": "6 Fe (3 at 2.48 and 3 at 2.49 Å), 5 Hf (2 at 2.91, 1 at 2.92 and 2 at 2.93 Å) and 1 Sc at 2.92 Å [icosahedron]"}, "lowest_mixture_of_other_formulas": [{"formula": "HfFe2", "space_group": "Fd-3m", "share_of_atoms": 0.5, "formation_energy_eV_per_atom": -0.256, "structure_is_from": "the Materials Project"}, {"formula": "ScHfFe4", "space_group": "F-43m", "share_of_atoms": 0.5, "formation_energy_eV_per_atom": -0.223, "structure_is_by_analogy": true}], "energy_above_that_mixture_meV_per_atom": 0}, "notes_on_the_results": {"notes": ["The relaxed crystal is itself among the listed phases, one from Alexandria."]}, "run_times": {"relaxation_and_ground_state": ["The learned potential PET-OMat, first guess at the structure, which DFT may not use (12 atoms): 11 s on 4 vCPUs (AMD EPYC).", "r²SCAN single point, 2 runs (12 atoms, spin-polarised): 43 s (64 k-points) and 87 s (256 k-points, light settings) on 4 vCPUs (AMD EPYC).", "r²SCAN relaxation, 6 runs (spin-polarised): from 22 s (12 atoms, 256 k-points, 5 steps) to 82 s (24 atoms, 128 k-points, 5 steps) on 16 vCPUs (AMD EPYC), summing to 4.7 min.", "r²SCAN single point, 9 runs (12 atoms, 256 k-points, light settings): from 19 s to 72 s (spin-polarised) on 4 vCPUs (AMD EPYC), summing to 6.0 min.", "r²SCAN single point, 17 runs (spin-polarised): from 23 s to 2.8 min (both of those: 24 atoms, 128 k-points, light settings) on 16 vCPUs (AMD EPYC), summing to 15 min.", "r²SCAN single point with band energies (12 atoms, 500 k-points, bands at 150 k-points, spin-polarised): 47 s on 16 vCPUs (AMD EPYC).", "r²SCAN single point with density of states (12 atoms, 108 k-points, 864-point k-mesh for the density of states, spin-polarised): 22 s on 16 vCPUs (AMD EPYC).", "r²SCAN+SOC single point with density of states (12 atoms, 108 k-points, 864-point k-mesh for the density of states): 57 s on 16 vCPUs (AMD EPYC).", "Together these used 6.4 vCPU-hours."]}}